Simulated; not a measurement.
{"defect": "a vacancy of O", "passivant": "2 F", "place": "0.4 Å into the amorphous SiO₂ from interface 1, strained Si₀.₇₅Ge₀.₂₅(001) under SiO₂", "stack": "SiO₂ on strained Si₀.₇₅Ge₀.₂₅(001)", "series": ["the passivants of one O vacancy (at O203, a vacancy of O) in a stack of SiO₂ on strained Si₀.₇₅Ge₀.₂₅(001), by the passivant", "2 F at the O vacancy of amorphous SiO₂ in a stack of SiO₂ on strained Si₀.₇₅Ge₀.₂₅(001), by its depth at interface 1, strained Si₀.₇₅Ge₀.₂₅(001) under SiO₂"], "model": "The clean cell has 208 atoms and is 10.9 × 10.9 Å in the plane. It repeats 18 Å of Si₀.₇₅Ge₀.₂₅ and 12 Å of amorphous SiO₂, with no vacuum. In the plane the Si₀.₇₅Ge₀.₂₅ has r²SCAN's lattice constant of Si (a = 5.444 Å). The alloy is ordered, but its atoms that bond to the film's anions are all Si, and so are those that bear H. Its band edges are those of a 16-atom cell of another order, which in r²SCAN lay within 0.06 eV (about 10% of the gap) of the mean of six random 64-atom ones. The film is one small, fully bonded network of about 2.2 g/cm³, which stands in for the glass. The channel's atoms with one, two and three bonds to O number 2, 5 and 2 at interface 1, and 2, 5 and 0 at interface 2. The cell has the bonds of a model of SiO₂ on Si(001). That is one of 48 networks that were annealed by switching bonds under a model of springs, with six H atoms on chosen sorts of site. The learned potential PET-MAD relaxed the lowest, and r²SCAN chose among eight for a low energy, a clean gap, a small field in the channel and a usual density. The cell was aged until 47 anneals and pushes with PET-MAD proposed nothing that r²SCAN put 0.01 eV lower. r²SCAN then relaxed its atoms and its period. A real interface has many local structures, and this is only one. The disorder of so small a cell leaves a built-in field of about 0.5 V/nm in the film, in HSE06, which shifts its levels with depth. The alloy's order has two planes of pure Si and two of half Ge in turn, which a trend with depth will follow. The three planes beside interface 2 have no Ge.", "method": "Plane-wave PAW DFT in our DFT code, with waves that fade out about a cutoff of 510 eV and end at 561, the one k-point (¼, ¼, ¼) and 0.01 eV of Gaussian smearing. The meta-GGA r²SCAN and the screened hybrid HSE06 each relaxed all the atoms, at a fixed lattice. The learned potential PET-MAD, which knows no charge, relaxed 46 starts of the bare defect and 54 with the passivant, and proposed their forms. Rough neutral single points, and then the relaxed states' orbitals, suggested which charges could be stable with the Fermi level between about -1.6 and 2.5 eV on HSE06's scale below. No charge past ±4 was tried, nor past ±2 in a cell that differs from the clean one only by an O atom or an added H. r²SCAN relaxed the likeliest forms, and any that were built by rule, with the charge +2, +1 or 0 when bare and +2, +1 or 0 with the passivant. In each charge that the bare defect or the passivated one held, it also relaxed any new form among the lowest two that another learned potential found from those forms and 32 or more distortions. For the bare and the passivated defect that search had two rounds, whose starts and forms are counted together, repeats included. The second had more and other distortions, and handed up to twice as many forms to r²SCAN. In the end each charge's Gaussian was moved across the layers from the defect's centre, by its fitted dipole over that charge and by 4 Å at most. The dipole was fitted again there, and that correction is the one used unless it gave a lower energy. The forms were then ranked again. HSE06 relaxed the lowest of them, and further starts. Each charge's lowest state was then solved again with a free spin and a search for lower electronic states. A charge counts only if it stays at the defect, and its periodic images are removed by this study's own solution of Komsa and Pasquarello's model for layered dielectrics. The single points are only of the charges that HSE06 holds. So small a cell can't show a shallow level. A layer's band edges are calculated apart, in the same functional on a k-mesh, and lined up by the potential at its inner atoms. They are the bulk material's, and lack a thin layer's confinement, though a monolayer's are those of the lone sheet. A crystal's have r²SCAN's shift from spin–orbit coupling, which nothing else has, and a glass's lie in the tails of its bands. No energy has vibrations or temperature.", "known_errors": "Against 10 measured activation energies of H₂'s reaction with dangling bonds and of the H's loss, with zero-point terms, HSE06 was 0.35 eV off on average (16% of their size). That missed our marks, but beat predicting no change between like cases. The others' mean misses were: HISS 0.36 eV (17%), r²SCAN 0.39 eV (18%). At the Si and Ge of a channel, its barriers counted from H₂ in the gas were on average 0.33 eV too low (21%), and its energies to free an H atom 0.48 eV too high (18%). Some of the measured barriers count from H₂ dissolved in the oxide, which could move that first error by 0.1 eV (6%) either way. Those are all in Si, SiGe, SiC or SiO₂, and no other material's, passivant's or step's energy was checked. r²SCAN's anharmonic X–H stretches were on average 2.6% from 12 measured ones, some of them on free surfaces. That failed our check, as it did no better between like cases than predicting no change. Against 10 measured levels of dangling bonds at Si and SiC under SiO₂, HSE06 was 0.58 eV off on average (28% of the gap). That failed our check, as it did no better between like cases than predicting no change. On Si its +1/0 levels were on average 0.31 eV too low (28%), and its 0/−1 levels 0.13 eV too high (12%). On SiC those of a C adatom over a second-layer C, which may not be the measured centre, were 2.01 eV too high (62%). Against 46 measured levels of main-group defects in bulk crystals, placed in the middle of such stacks' channels, HSE06 gave a value for 43, and was 0.13 eV off on average (7% of the gap). That missed our marks, but beat predicting no change between like cases. Against 24 measured levels of transition metals placed likewise, HSE06 was 0.18 eV off on average (13% of the gap). That passed our check. Against 9 measured levels in insulators, which are less surely assigned, HSE06 gave a value for 7, and was 0.54 eV off on average (8% of the insulator's calculated gap), mostly too low. That missed our marks, but beat predicting no change between like cases. Against 36 measured valence offsets at insulators, HSE06 was 0.73 eV off on average (36% of their size), mostly too low. That missed our marks, but beat predicting no change between like cases. HSE06's isotropic hyperfine couplings were a median of 22% from 9 measured ones. That missed our marks, but beat predicting no change between like cases. A 4×4 k-mesh moved r²SCAN's formation energies of seven defects by up to 0.03 eV (about 1%) in a stack on Si that is 12 Å wide, and a Si vacancy's by 0.18 eV (about 5%) in one of 11 Å. The search for forms had one round unless the method says two, and it can miss a lower one, above all in a glass. After one round, a harder search put some charge over 0.1 eV lower in r²SCAN in 18 of 70 random defects, by 0.55 eV on average (19% of those formation energies) and up to 1.3. After two, a third round did so in 8 of 50 others, by 0.47 eV on average (23% of those formation energies) and up to 1.0. A state with fewer than two unpaired electrons had our DFT code's light search for lower electronic states, and its standard one lowered none of 180 such states. In 139 defects, VASP's r²SCAN levels on the same structures differed by 0.02 eV on average (0.8% of the first layer's HSE06 gap). In 73 cases drawn at random, a wider search from another seed found a passivated form over 0.1 eV lower in r²SCAN for 21, by up to 3.44 eV (74% of its binding energy). In 69 cases, VASP's r²SCAN binding energy on the same structures differed by 0.03 eV on average (0.5%).", "notes": ["The lone interstitial: In HSE06's charge −1 it brings the new bond Si136–F209.", "At a level outside the gap of Si₀.₇₅Ge₀.₂₅, one of the two charges would in time give its carrier to those bands. It stays at the defect here, since this thin cell's gap is wider or its own atoms hold it.", "Bare: The defect may have further levels in its own layer's wider gap, since a charge whose orbital lies in the bands of Si₀.₇₅Ge₀.₂₅ can't be kept on it here.", "With the passivant: The defect may have further levels in its own layer's wider gap, since a charge whose orbital lies in the bands of Si₀.₇₅Ge₀.₂₅ can't be kept on it here.", "Bare: In a separate study of the same states, a cell of twice the area moved HSE06's level +2/+1 by -0.16 eV (18% of the gap) and +1/0 by +0.18 eV (20% of the gap). So the levels aren't converged to better than that."], "conventions": "Edges, levels and orbitals count from each functional's own valence edge of Si₀.₇₅Ge₀.₂₅, where that layer comes nearest to the bare defect, though a lone interstitial inside that layer counts from the edge at its own place. A built-in field makes that edge vary with depth, which moves any energy that changes the charge. A binding energy is what it takes to remove the passivant, and a reaction energy is negative where passivation gives energy off. An energy at an edge or at mid-gap has the Fermi level there in Si₀.₇₅Ge₀.₂₅, and each defect in its lowest held charge. Atoms keep their numbers in the clean stack, added ones follow those, and z runs across the layers. Each near atom is at its periodic image nearest the defect, so a bond may cross the cell's edge. An IAO charge is an atom's charge in our DFT code's intrinsic atomic orbitals.", "band_edges_eV": {"HSE06": {"Si₀.₇₅Ge₀.₂₅": {"valence": 0.0, "conduction": 0.91}, "amorphous SiO₂": {"valence": -3.77, "conduction": 3.7}}, "HISS": {"Si₀.₇₅Ge₀.₂₅": {"valence": 0.0, "conduction": 1.17}, "amorphous SiO₂": {"valence": -4.29, "conduction": 4.25}}, "TASK": {"Si₀.₇₅Ge₀.₂₅": {"valence": 0.0, "conduction": 0.84}, "amorphous SiO₂": {"valence": -3.59, "conduction": 4.9}}, "r²SCAN": {"Si₀.₇₅Ge₀.₂₅": {"valence": 0.0, "conduction": 0.57}, "amorphous SiO₂": {"valence": -3.17, "conduction": 3.19}}, "G₀W₀ from HSE06, in the bulk crystal, on HSE06's scale, with no like correction to the defect's levels": {"known_error": "G₀W₀'s edges aren't shown to be better than the hybrids'. It has no vertex terms or vibrations, its gap of Si is 1.41 eV, or 26% over the 1.12 measured at room temperature, and a start from r²SCAN made seven crystals' gaps 6 to 15% narrower.", "Si₀.₇₅Ge₀.₂₅": {"valence": -0.55, "conduction": 0.63}}}, "binding_energy_eV": {"against 2 free F atoms": {"with both in charge +2": {"HSE06": 11.05, "HISS": 11.23, "r²SCAN": 11.57}, "with both in charge 0": {"HSE06": 9.84, "HISS": 10.17, "r²SCAN": 10.39}, "at the valence edge": {"HSE06": 9.84, "HISS": 10.17, "r²SCAN": 10.39}, "at mid-gap": {"HSE06": 9.84, "HISS": 10.17, "r²SCAN": 10.39}, "at the conduction edge": {"HSE06": 9.84, "HISS": 10.17, "r²SCAN": 10.39}}, "against 2 separate atoms of interstitial F, as found at one place 5.3 Å into the amorphous SiO₂": {"at the valence edge, where HSE06 gives that the charge −1": {"HSE06": 4.39, "r²SCAN": 3.89}, "at mid-gap, where HSE06 gives that the charge −1": {"HSE06": 3.48, "r²SCAN": 3.32}, "at the conduction edge, where HSE06 gives that the charge −1": {"HSE06": 2.57, "r²SCAN": 2.75}}}, "reaction_energy_at_mid-gap_eV": {"exchanging atoms with F₂ molecules": {"HSE06": -8.29, "HISS": -8.88, "r²SCAN": -8.68}, "from 2 HF, giving off H₂": {"HSE06": -2.48, "HISS": -2.8, "r²SCAN": -3.05}}, "effect on the gap of Si₀.₇₅Ge₀.₂₅": {"bare, it is neutral across the gap; with the passivant, it is neutral across the gap": ["HSE06", "HISS", "TASK", "r²SCAN"]}, "lowest_held_charges_as_the_Fermi_level_rises_through_that_gap": {"bare": {"HSE06": ["0"], "HISS": ["0"], "TASK": ["0"], "r²SCAN": ["0"]}, "passivated": {"HSE06": ["0"], "HISS": ["0"], "TASK": ["0"], "r²SCAN": ["0"]}}, "charge_transition_levels_eV": {"bare": {"+2/0": {"HSE06": -1.4, "HISS": -1.27, "TASK": -1.77, "r²SCAN": -1.59}}, "passivated": {"+2/0": {"r²SCAN": -1.01}}}, "agreement_of_the_functionals": {"spread_of_the_binding_energy_at_mid-gap": "0.55 eV, or 6% of HSE06's binding energy", "all_give_the_reaction_with_the_elements_one_sign": true}, "bare_at_mid-gap_in_HSE06": [{"charge": "0", "net_spin_moment_mu_B": 0, "atoms": [{"atom": "Si123", "bonds_angstrom": {"O188": 1.621, "O171": 1.633, "O152": 1.646, "Ge95": 2.409}, "bond_angles_degrees": [101.0, 104.9, 106.2, 112.5, 116.0, 116.4], "iao_charge": 1.49, "iao_charge_in_the_clean_stack": 1.83}, {"atom": "Si98", "bonds_angstrom": {"O208": 1.663, "Ge95": 2.295, "Si90": 2.349, "Si84": 2.387}, "bond_angles_degrees": [99.7, 105.7, 108.3, 113.8, 114.4, 114.5], "iao_charge": 0.56, "iao_charge_in_the_clean_stack": 1.08}, {"atom": "Si84", "bonds_angstrom": {"Si92": 2.33, "Si76": 2.333, "Si79": 2.372, "Si98": 2.387}, "bond_angles_degrees": [93.2, 97.6, 103.2, 109.4, 112.6, 139.4], "iao_charge": -0.09, "iao_charge_in_the_clean_stack": 0.02}, {"atom": "Ge95", "bonds_angstrom": {"Si98": 2.295, "Si123": 2.409, "Ge103": 2.45, "Si85": 2.474}, "bond_angles_degrees": [93.4, 97.7, 109.2, 117.3, 119.7, 120.5], "iao_charge": -0.21, "iao_charge_in_the_clean_stack": -0.18}], "distances_across_the_defect_angstrom": {"Si123–Si98": 4.02}, "new_bonds_angstrom": {"Si84–Si98": 2.39, "Ge95–Si123": 2.41}, "broken_bonds_angstrom": {"Si84–Ge95": 3.8}, "largest_move_of_a_host_atom_angstrom": {"within 5 Å": 1.44, "beyond": 0.37}, "included_correction_for_periodic_images_eV": 0.0}], "passivated_in_HSE06": [{"charge": "+2", "net_spin_moment_mu_B": 0, "atoms": [{"atom": "F209", "bonds_angstrom": {"Si98": 1.561}, "iao_charge": -0.52}, {"atom": "F210", "bonds_angstrom": {"Si123": 1.569}, "iao_charge": -0.53}, {"atom": "Si123", "bonds_angstrom": {"F210": 1.569, "O188": 1.588, "O152": 1.614, "O171": 1.62}, "bond_angles_degrees": [104.4, 106.0, 109.7, 110.0, 113.1, 113.7], "iao_charge": 1.88, "iao_charge_in_the_clean_stack": 1.83}, {"atom": "Si98", "bonds_angstrom": {"F209": 1.561, "O208": 1.594, "O108": 1.804, "Ge95": 2.498}, "bond_angles_degrees": [95.4, 102.1, 104.7, 108.5, 110.2, 134.7], "iao_charge": 1.43, "iao_charge_in_the_clean_stack": 1.08}, {"atom": "Si90", "bonds_angstrom": {"O108": 1.785, "O107": 1.809, "Si82": 2.314, "Si81": 2.332}, "bond_angles_degrees": [80.3, 104.3, 110.5, 114.1, 119.8, 121.1], "iao_charge": 0.81, "iao_charge_in_the_clean_stack": 0.47}], "distances_across_the_defect_angstrom": {"Si123–Si98": 4.35}, "new_bonds_angstrom": {"Si90–O107": 1.81, "Si98–O108": 1.8, "Si98–F209": 1.56, "Si123–F210": 1.57}, "broken_bonds_angstrom": {"Si90–Si98": 3.04}, "largest_move_of_a_host_atom_angstrom": {"within 5 Å": 1.06, "beyond": 0.25}, "included_correction_for_periodic_images_eV": 0.21}, {"charge": "0", "net_spin_moment_mu_B": 0, "atoms": [{"atom": "F209", "bonds_angstrom": {"Si98": 1.589}, "iao_charge": -0.53}, {"atom": "F210", "bonds_angstrom": {"Si123": 1.576}, "iao_charge": -0.54}, {"atom": "Si123", "bonds_angstrom": {"F210": 1.576, "O188": 1.6, "O152": 1.611, "O171": 1.612}, "bond_angles_degrees": [104.1, 104.2, 110.9, 111.2, 112.1, 113.8], "iao_charge": 1.88, "iao_charge_in_the_clean_stack": 1.83}, {"atom": "Si98", "bonds_angstrom": {"F209": 1.589, "O208": 1.635, "Si90": 2.289, "Ge95": 2.298}, "bond_angles_degrees": [103.9, 106.2, 107.0, 108.4, 111.6, 118.8], "iao_charge": 1.13, "iao_charge_in_the_clean_stack": 1.08}], "distances_across_the_defect_angstrom": {"Si123–Si98": 4.26}, "new_bonds_angstrom": {"Si98–F209": 1.59, "Si123–F210": 1.58}, "largest_move_of_a_host_atom_angstrom": {"within 5 Å": 0.96, "beyond": 0.21}, "included_correction_for_periodic_images_eV": 0.0, "near_atoms_angstrom": {"Si123": [1.09, -0.37, 0.57], "O188": [-0.32, -0.25, 1.31], "F209": [-1.21, 0.27, -0.94], "O152": [1.62, 1.01, -0.05], "O171": [1.07, -1.56, -0.52], "F210": [2.11, -0.69, 1.73], "Si127": [-1.23, -1.18, 2.27], "Si98": [-1.84, 1.03, -2.19], "H109": [3.75, 0.44, -0.8], "Ge95": [-0.15, 2.16, -3.27], "O208": [-2.95, 2.06, -1.58], "O158": [-0.65, -1.0, 3.77], "O193": [1.05, 1.07, 3.72], "O108": [-3.61, -0.92, -1.78], "Si90": [-2.97, -0.6, -3.32], "O169": [1.2, -3.79, 2.43], "O173": [3.5, -2.7, 1.49], "Si122": [2.74, -3.47, 2.7], "O149": [2.84, -2.65, 4.08], "O177": [-5.34, -1.04, 1.87], "Si138": [5.07, -2.44, 1.24]}}], "higher_forms_with_the_passivant": {"charge 0": {"r²SCAN": [{"eV_higher": 0.53, "net_spin_moment_mu_B": 0, "new_bonds_angstrom": {"Si98–F210": 1.59, "Si123–F209": 1.59}}, {"eV_higher": 0.8, "net_spin_moment_mu_B": 0, "new_bonds_angstrom": {"Si98–F209": 1.61, "Si123–F210": 1.61}}]}}, "charges_tried_and_not_held_with_the_passivant": {"r²SCAN": {"+1": "a hole lay in the stack's own filled states, wholly or in part"}}, "run_times": ["r²SCAN relaxation in our DFT code, 32 runs (207 to 209 atoms): 37 to 279 s each on 16 vCPUs (AMD EPYC, Intel Xeon, Intel Xeon 6975P-C, Intel Xeon Platinum 8488C).", "search of the defect's forms with the learned potential PET-MAD, 6 runs (207 to 209 atoms): 144 to 485 s each on 16 vCPUs (AMD EPYC, Intel Xeon).", "r²SCAN single point with a search for lower states in our DFT code, 6 runs (207 to 209 atoms): 97 to 253 s each on 16 vCPUs (AMD EPYC, Intel Xeon).", "r²SCAN rough single points on the proposed forms in our DFT code, 14 runs (207 to 209 atoms): 26 to 121 s each on 16 vCPUs (AMD EPYC, AMD EPYC 9755, Intel Xeon 6975P-C).", "relaxations with a learned potential, and not DFT, 12 runs (207 to 209 atoms): 4 to 12 s each on one shared H100.", "HSE06 relaxation in our DFT code, 7 runs (207 to 208 atoms): 221 to 856 s each on 16 vCPUs (AMD EPYC, Intel Xeon, Intel Xeon Platinum 8488C).", "HSE06 single point with a search for lower states in our DFT code, 3 runs (208 to 209 atoms): 30 to 34 s each on one H100.", "HSE06 single point with a search for lower states in our DFT code, 3 runs (207 atoms): 460 to 658 s each on 32 vCPUs (AMD EPYC).", "r²SCAN relaxation in our DFT code, 12 runs (208 to 209 atoms): 11 to 21 s each on one H100.", "r²SCAN single point with a search for lower states in our DFT code, 2 runs (209 atoms): 12 to 17 s each on one H100.", "HSE06 relaxation in our DFT code, 2 runs (209 atoms): 15 to 17 s each on one H100.", "HISS single point with a search for lower states in our DFT code, 3 runs (207 atoms): 461 to 783 s each on 32 vCPUs (AMD EPYC, Intel Xeon).", "HISS single point with a search for lower states in our DFT code (208 atoms): 58 s on one H200.", "TASK single point with a search for lower states in our DFT code, 4 runs (207 to 208 atoms): 91 to 276 s each on 16 vCPUs (AMD EPYC, Intel Xeon, Intel Xeon 6975P-C).", "HISS single point with a search for lower states in our DFT code, 2 runs (209 atoms): 49 to 63 s each on one H100.", "TASK single point with a search for lower states in our DFT code, 2 runs (209 atoms): 14 to 15 s each on one H100.", "HSE06 relaxation in our DFT code (209 atoms): 14 s on one H200.", "HSE06 single point with a search for lower states in our DFT code (209 atoms): 32 s on one H200."]}